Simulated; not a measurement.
{"material": "amorphous Ti₆₂Bi₃₈ oxide", "nominal_atomic_percent": {"Bi": 13.52, "O": 64.41, "Ti": 22.06}, "how_its_cells_were_made": "The learned potential PET-MAD-S 1.6 cooled 6 melts of about 103 atoms (starting temperature 3200 to 3900 K) at 71 to 87 K/ps, with its pressure corrected to DFT's, to 45% of their starting temperature, and then to 300 K in a few ps. VASP, in r²SCAN+rVV10 without spin, then relaxed each glass's atoms and volume at 0 K. Springs kept the hot anions from pairing. So fast a quench leaves more disorder than a real glass has, and the composition may really crystallise or unmix.", "cell": "Number 3 of 6. One cell's values scatter about the glass's.", "atoms_in_the_cell": {"Bi": 14, "O": 67, "Ti": 23}, "structure": {"method": "A learned potential's quench, last relaxed in r²SCAN+rVV10 by our DFT code.", "cubic_cell_side_angstrom": 11.196, "positions_angstrom": {"Bi": [[10.22, 9.17, 5.13], [6.75, 5.81, 6.39], [6.87, 0.14, 5.65], [3.43, 0.84, 4.78], [10.25, 5.68, 6.77], [0.84, 0.17, 7.63], [4.23, 11.05, 9.43], [11.17, 3.8, 1.86], [6.58, 5.86, 0.49], [1.25, 9.59, 2.45], [10.76, 0.78, 11.05], [6.51, 10.02, 0.95], [5.51, 8.08, 3.6], [7.6, 8.14, 8.85]], "O": [[8.99, 0.64, 10.0], [0.23, 5.35, 9.54], [0.23, 9.15, 7.11], [9.94, 4.75, 3.32], [6.03, 1.38, 9.74], [3.09, 5.94, 10.82], [5.33, 9.76, 5.06], [8.01, 10.08, 7.88], [4.38, 7.28, 5.19], [3.12, 1.31, 7.76], [1.82, 7.94, 0.7], [3.64, 2.28, 3.08], [3.72, 7.66, 8.01], [0.89, 5.6, 1.17], [4.76, 0.82, 0.79], [8.64, 4.98, 5.48], [1.14, 1.02, 5.37], [8.48, 5.76, 10.47], [10.34, 7.56, 0.11], [4.74, 4.45, 4.19], [7.4, 0.91, 1.31], [5.07, 10.33, 7.63], [8.7, 9.9, 1.31], [6.26, 7.87, 7.18], [4.9, 3.63, 10.41], [2.84, 9.1, 6.14], [1.07, 3.24, 7.31], [7.35, 4.4, 8.42], [7.48, 3.22, 10.69], [2.89, 3.12, 5.61], [7.88, 10.68, 3.9], [1.49, 7.71, 9.42], [5.7, 6.79, 9.82], [8.29, 6.29, 2.01], [1.6, 6.85, 6.34], [9.83, 3.61, 8.22], [3.24, 4.61, 1.77], [0.95, 8.72, 4.37], [0.1, 10.06, 10.31], [2.4, 5.98, 3.69], [3.04, 8.28, 3.03], [5.64, 1.47, 4.49], [2.39, 3.71, 9.34], [2.29, 9.99, 8.73], [10.34, 3.15, 5.59], [2.61, 11.18, 2.95], [2.35, 2.52, 0.59], [8.14, 2.05, 5.38], [7.25, 7.96, 0.54], [10.54, 10.76, 3.22], [9.92, 0.77, 7.13], [3.92, 8.97, 10.48], [7.19, 6.94, 4.5], [10.1, 7.05, 5.16], [7.29, 3.88, 3.63], [7.46, 1.82, 7.87], [9.4, 2.05, 2.87], [4.85, 3.53, 7.67], [6.56, 10.15, 10.08], [10.35, 3.32, 10.69], [0.57, 1.57, 9.41], [4.69, 6.83, 1.68], [9.59, 8.04, 3.06], [8.52, 6.7, 7.45], [1.22, 3.46, 3.67], [5.74, 3.22, 1.68], [2.26, 10.93, 0.37]], "Ti": [[6.29, 2.04, 0.45], [3.04, 4.19, 3.55], [0.95, 2.78, 5.42], [6.17, 3.12, 8.84], [8.78, 4.16, 9.84], [3.28, 4.03, 11.0], [2.92, 6.62, 1.78], [9.01, 7.94, 1.31], [4.7, 8.84, 6.67], [8.96, 0.17, 2.66], [1.77, 9.4, 10.47], [9.14, 2.28, 6.96], [8.91, 3.27, 4.17], [7.61, 0.24, 9.01], [3.98, 7.3, 9.78], [1.79, 8.24, 7.56], [3.11, 1.09, 1.43], [8.88, 6.34, 3.79], [0.42, 3.52, 9.16], [0.63, 6.63, 10.84], [3.05, 3.04, 7.56], [2.48, 7.56, 4.83], [5.69, 3.07, 3.5]]}}, "density": {"method": "The volume that VASP's r²SCAN+rVV10 gave after the learned potential's quench.", "known_error": "It was 4% from the measured density (root mean square) in 45 oxide glasses and dense films.", "g_per_cm3": 6.03}, "thermal_conductivity": {"method": "Calculated by the harmonic theory of Allen and Feldman, in r²SCAN+rVV10 without spin, by our plane-wave PAW DFT code. That relaxed the cell's atoms again at its volume, to 0.003 eV/Å, and found its force constants by perturbation theory, at 500 eV and Γ. They were interpolated to 4×4×4 wavevectors, with the long-ranged forces of the Born charges. A mode's diffusivity sums its couplings to the others by the heat flux, and we gave that sum's delta function a Gaussian's standard deviation of 1 meV, which is four spacings of the lower half of the modes. The modes have Bose–Einstein statistics, and the structure is frozen at every temperature. Anharmonicity, the long free paths of sound waves, any electrons' heat and a film's interfaces are left out.", "known_error": "It usually reads low, and it failed its check on films. For about 55 bulk oxide glasses at room temperature, it gave a median 0.8 of the measured value, and 0.65 to 1.1 for eight in ten. About a quarter of those were measured as diffusivities, which we multiplied by our own heat capacities. For 19 oxide and nitride films the median was 0.8 too, but that range was 0.5 to 1.6, and it predicted the changes between one laboratory's films no better than assuming none. In–Zn and In–Ga–Zn oxides read 0.45 to 0.75, and no oxide of Hf or Zr could be checked. Other temperatures are nearly unchecked, and the cold values can be much lower still, as Si₃N₄'s was at 100 K.", "at_300_k_w_per_m_k": 0.791, "along_x_y_and_z_at_300_k_w_per_m_k": [0.782, 0.78, 0.811], "by_temperature_w_per_m_k": {"100 K": 0.352, "150 K": 0.516, "200 K": 0.639, "250 K": 0.727, "300 K": 0.791, "400 K": 0.872, "500 K": 0.917, "600 K": 0.944}}, "dielectric_response": {"method": "Perturbation theory in r²SCAN+rVV10 by our DFT code, on a shifted 2×2×2 mesh, with the ions' part from the harmonic modes at Γ. One soft mode can dominate that part in a cell.", "known_error": "These weren't themselves checked against measurements. In 356 oxide cells both constants were a median 2% above those of a method in VASP, whose static constant erred by about 25% against measured oxides. That one was 1.6 to 1.8 times too high for five of nine films with much La or Zr, and only 0.4 to 0.6 of the four highest measured constants, those of Nb₂O₅, SrTa₂O₆, LaLuO₃ and a bismuth borate.", "electronic_dielectric_constant": 5.37, "static_dielectric_constant": 27.3, "mean_born_charges_e": {"Bi": 4.45, "O": -2.66, "Ti": 5.05}}, "run_times": ["r²SCAN+rVV10 relaxation, perturbation theory with a field and Allen–Feldman sums in our DFT code (104 atoms): 851 s on 16 vCPUs (AMD EPYC)."]}